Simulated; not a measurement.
{"formula": "Ag2HgGeS4", "space_group": "Pc", "property": "Bader charges", "method": {"name": "r²SCAN, with Bader's analysis of the density", "program": "our DFT code", "known_error": "In our tests on over 100 crystals, our DFT code's and VASP's mean charges of an element differed by 0.01 e in the median, and by about 0.3 e at most, in perchlorates, where our DFT code's match a calculation with all the electrons."}, "notes": ["A Bader charge is not an oxidation state: in a salt it's usually smaller, and in an alloy it also counts how the atoms share the space.", "Our own script averages the atoms' charges, and gives any maximum of the density on a bond between two like atoms of a non-metal or metalloid to those atoms.", "The values leave out spin–orbit coupling.", "The remaining notes are on the crystal's structure and ground state.", "r²SCAN puts Cu's and Ag's filled d levels too high, so such a compound's gap is typically 0.6 to 1.1 eV too narrow, and can close."], "structure": {"cell": {"a": 6.658, "b": 6.929, "c": 10.403, "beta": 129.44}, "sites": [["Ag", "2a", 0, 0.1519, 0], ["Ag", "2a", 0.2277, 0.3165, 0.7536], ["Hg", "2a", 0.72, 0.3112, 0.2379], ["Ge", "2a", 0.4901, 0.1825, 0.4973], ["S", "2a", 0.1584, 0.1833, 0.4998], ["S", "2a", 0.3668, 0.3327, 0.2669], ["S", "2a", 0.6074, 0.1175, 0.9919], ["S", "2a", 0.8268, 0.3297, 0.7282]], "relaxed_in": "r²SCAN", "starting_structure": "a calculated one from the Materials Project"}, "values": {"mean_charges_e": {"Ag": 0.45, "Hg": 0.61, "Ge": 1.42, "S": -0.74}, "mean_basin_volumes_Å3": {"Ag": 22.2, "Hg": 24.6, "Ge": 13.2, "S": 25.8}}, "ground_state": {"method": "r²SCAN", "program": "our DFT code", "energy_above_hull_meV_per_atom": 0, "magnetic_order": "none"}, "run_times": {"this_property": ["Our DFT code, r²SCAN single point with Bader charges (16 atoms, 120 k-points): 21 s on 16 vCPUs (Intel Xeon)."]}}